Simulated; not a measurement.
{"formula": "C26H32N2O13", "space_group": "C2", "property": "spin–orbit splittings at the band edges", "method": {"name": "r²SCAN with spin–orbit coupling", "program": "dft", "known_error": "In our tests on 11 semiconductors with no atom heavier than tellurium, r²SCAN's split-off energies were typically 5% under the measured ones (in Carrier and Wei, arXiv:cond-mat/0403409), while its gaps are usually too narrow, and its spin splittings have had only one test against measurement (Sakano et al., arXiv:1205.3005)."}, "notes": ["The bands, and so the gap, were made self-consistent with spin–orbit coupling, with no atom moved.", "Coordinates of k are in the reciprocal axes of the conventional cell.", "The remaining notes are on the crystal's structure and ground state.", "In a crystal of molecules, the gap in r²SCAN+rVV10 was typically 35 to 45% narrower than by G₀W₀ in our tests."], "structure": {"cell": {"a": 22.792, "b": 5.103, "c": 12.987, "beta": 117.67}, "sites": [["C", "4c", 0.0044, -0.0089, 0.7257], ["C", "4c", 0.0492, 0.8128, 0.275], ["C", "4c", 0.0715, 0.0885, 0.6387], ["C", "4c", 0.1077, 0.8065, 0.3961], ["C", "4c", 0.1118, 0.7904, 0.1679], ["C", "4c", 0.1121, 0.6084, 0.4731], ["C", "4c", 0.1271, 0.7499, 0.9917], ["C", "4c", 0.1328, 0.9281, 0.0873], ["C", "4c", 0.1564, 1, 0.4335], ["C", "4c", 0.1633, 0.6051, 0.5858], ["C", "4c", 0.1737, 0.6082, 0.8743], ["C", "4c", 0.2083, 0.9979, 0.5461], ["C", "4c", 0.2114, 0.802, 0.6235], ["H", "4c", 0.0256, 0.4222, 0.9763], ["H", "4c", 0.0283, 0.6151, 0.252], ["H", "4c", 0.0433, 0.0756, 0.1414], ["H", "4c", 0.0518, 0.2876, 0.6224], ["H", "4c", 0.0751, 0.4542, 0.4439], ["H", "4c", 0.078, 0.0135, 0.5664], ["H", "4c", 0.1022, 0.1009, 0.0475], ["H", "4c", 0.1184, 0.0859, 0.7187], ["H", "4c", 0.1252, 0.6239, 0.7984], ["H", "4c", 0.1542, 0.155, 0.3744], ["H", "4c", 0.1676, 0.4488, 0.6454], ["H", "4c", 0.1837, 0.9945, 0.1391], ["H", "4c", 0.1818, 0.4059, 0.9048], ["H", "4c", 0.2051, 0.4231, 0.2486], ["H", "4c", 0.2128, 0.6751, 0.8551], ["H", "4c", 0.2463, 0.1483, 0.5743], ["O", "2a", 0, 0.3063, 0], ["O", "4c", 0.025, 0.1845, 0.7857], ["O", "4c", 0.0249, 0.9134, 0.6495], ["O", "4c", 0.0816, 0.599, 0.9402], ["O", "4c", 0.1374, 0.5808, 0.2161], ["O", "4c", 0.177, 0.7776, 0.9661], ["O", "4c", 0.241, 0.2941, 0.2649], ["N", "4c", 0.0662, 0.9113, 0.1877]], "relaxed_in": "r²SCAN+rVV10", "starting_structure": "a measured one from the Crystallography Open Database"}, "values": {"r²SCAN_gap_without_the_coupling_eV": 3.73, "r²SCAN_gap_with_the_coupling_eV": 3.73, "valence_top_at": "zone-boundary point k = (0, 0, 0.5)", "conduction_bottom_at": "zone-boundary point k = (0, 0, 0.5)", "valence_spin_splitting_meV": 0, "valence_spin_splitting_coefficient_α_eV_Å": "under 0.05", "conduction_spin_splitting_meV": 0, "conduction_spin_splitting_coefficient_α_eV_Å": "under 0.05"}, "ground_state": {"method": "r²SCAN+rVV10", "program": "dft", "energy_above_hull_meV_per_atom": 192, "magnetic_order": "none"}, "notes_on_the_results": {"notes": ["Without the coupling, neither edge is a threefold level that lies clear of the other bands, so no split-off energy is given.", "Spins at the valence edge: the band's two branches lie within 1 meV of each other. Near the zone-boundary point k = (0, 0, 0.5) they have no splitting that is linear in k, or one with a coefficient under 0.05 eV Å.", "Spins at the conduction edge: the band's two branches lie within 1 meV of each other. Near the zone-boundary point k = (0, 0, 0.5) they have no splitting that is linear in k, or one with a coefficient under 0.05 eV Å."]}, "run_times": {"this_property": ["r²SCAN single point, 2 runs (73 atoms): 23 s (24 k-points) and 59 s (81 k-points) on 16 vCPUs (Intel Xeon).", "r²SCAN single point with band energies, 2 runs (73 atoms, 24 k-points): 22 s (bands at 44 k-points) and 38 s (bands at 18 k-points) on 16 vCPUs.", "r²SCAN+SOC single point with band energies (73 atoms, 24 k-points, with a search for the band edges over many further k-points): 3.3 min on 16 vCPUs (Intel Xeon).", "Together these used 91 vCPU-minutes."]}}